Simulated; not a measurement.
{"formula": "W2MoTe6", "space_group": "P-6m2", "property": "large polarons", "method": {"name": "r²SCAN+rVV10, by Fröhlich's model and Feynman's solution of it, from the band masses, the Born charges and the vibrations at Γ, with the response to a field in r²SCAN", "program": "dft", "known_error": "In our tests on six simple semiconductors and halides, the electrons' coupling lay within 20% of the value that follows from measurements in five (listed by Devreese, arXiv:cond-mat/0004497) and was half of it in CuCl (whose measured phonon we took from memory), and holes, edges of d or f bands and compounds of Pb, Bi or Po weren't tested."}, "notes": ["Spin–orbit coupling is left out. Where an edge is made of the levels of W or Te, other than s levels, it can change that carrier's mass severalfold, and the other values change with the mass.", "Masses are in electron masses, at the polar phonons' energy from each band edge, and α is the Fröhlich coupling. The model leaves out short-range forces, which can trap a carrier whatever its α.", "Here k is in the reciprocal vectors of the cell that is given.", "The remaining notes are on the crystal's structure and ground state.", "Without spin–orbit coupling, a narrow gap in r²SCAN+rVV10 of a compound of Sb, Te, Hg or Tl can be too wide as well as too narrow.", "With spin–orbit coupling a gap in r²SCAN+rVV10 is usually too narrow, so it needn't be nearer the real one than the gap without."], "caution": "Some of these results are doubtful; see the notes after them.", "structure": {"cell": {"a": 3.539, "c": 22.045}, "sites": [["W", "2g", 0, 0, 0.3221], ["Mo", "1c", "1/3", "2/3", 0], ["Te", "2g", 0, 0, 0.0815], ["Te", "2h", "1/3", "2/3", 0.2404], ["Te", "2h", "1/3", "2/3", 0.4037]], "relaxed_in": "r²SCAN+rVV10", "starting_structure": "a calculated one from the Alexandria database"}, "values": {"electron_frohlich_coupling": null, "electron_polaron_binding_meV": null, "electron_polaron_mass_m_e": null, "hole_frohlich_coupling": null, "hole_polaron_binding_meV": null, "hole_polaron_mass_m_e": null, "mean_longitudinal_polar_phonon_meV": 28}, "ground_state": {"method": "r²SCAN+rVV10", "program": "dft", "energy_above_hull_meV_per_atom": 32, "magnetic_order": "none"}, "notes_on_the_results": {"notes": ["ε∞ is 13.84 and ε₀ is 14.6, and 1/ε∞ − 1/ε₀, as a mean over directions, is 0.00365. The longitudinal polar modes that screen most lie between 25 and 30 meV.", "Electrons, at a point near k = (0.2, 0.2, 0): the conductivity mass is 0.55, and α uses ⟨√m⟩² = 0.57. Summed over the polar modes, α is 0.06, and with a mean phonon of 28 meV the length √(ħ/2mω) is 15.5 Å. The polaron is bound by 1.7 meV, and its mass is 0.56. None of these numbers for the electrons counts as a value, since in r²SCAN+rVV10 another valley at K, or a flat stretch of the band, lies within 0.05 eV of their edge, and the model leaves that out.", "Holes, at H: the conductivity mass is 0.61, and α uses ⟨√m⟩² = 0.62. Summed over the polar modes, α is 0.06, and with a mean phonon of 28 meV the length √(ħ/2mω) is 14.8 Å. The polaron is bound by 1.8 meV, and its mass is 0.62. With the band's anisotropy, the coupling is taken to add to the polaron's mass as α = 0.08 would in a round band. By direction and band, the masses run from about 0.42 to 1.5 or more, so one mass stands for them only roughly. None of these numbers for the holes counts as a value, since in r²SCAN+rVV10 another valley at A, or a flat stretch of the band, lies within 0.05 eV of their edge, and the model leaves that out.", "The lowest vibration at Γ, at 6 cm⁻¹, is too near zero to tell whether the crystal would distort.", "In this method a strain lowers the structure's energy, so it is mechanically unstable, and these values are for it undistorted.", "With so narrow a calculated gap, ε∞ and a light band's mass can be far off, and the polarons' values with them."]}, "run_times": {"this_property": ["r²SCAN+rVV10 finite-difference Γ-point phonons with their ground state (9 atoms, 162 k-points): 3.5 min on 16 vCPUs (AMD EPYC).", "r²SCAN DFPT permittivity and Born charges with their ground state (9 atoms, 162 k-points, 1,600-point k-mesh for the field's response in a reduced basis): 5.9 min on 16 vCPUs (AMD EPYC).", "r²SCAN+rVV10 single point with band energies (9 atoms, 49 k-points, bands at 197 k-points): 14 s on 16 vCPUs (AMD EPYC).", "r²SCAN+rVV10 single point with band energies, 8 runs (9 atoms, 49 k-points): from 7 s (bands at 3 k-points) to 32 s (bands at 57 k-points) on 4 vCPUs (AMD EPYC), summing to 94 s.", "Together these used 2.7 vCPU-hours."]}}